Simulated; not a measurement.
{"formula": "Cu2CoTi3S8", "space_group": "R-3m", "property": "orbital make-up of the electronic states", "method": {"name": "r²SCAN, with Löwdin's projections of the states", "program": "our DFT code", "known_error": "In our tests on 61 crystals, our DFT code and VASP agreed within 0.05 eV on a centre and 1 point on a share nine times in ten, but another choice of orbitals often changes a share by 10 to 60% of itself, and typically moves a centre by 0.1 eV, or by 0.3 for an early metal's d and 0.7 for a metal's p."}, "notes": ["Our DFT code projects the states on free atoms' orbitals, made orthogonal by Löwdin's method, and our own script averages over energy, so counts and shares are approximate.", "A shell's centre is the mean energy of the middle 80% of its filled states, over all its element's atoms, and its marks are the means around their 10% and 90% points. Its count includes its share of the bonds, so a formally empty shell has one too.", "Energies are from the Fermi level, and states are counted down to −12 eV, or −17 for Ti 3d and S 3p. A shell may have gaps between its marks, so its centre is a mean and needn't be a level. Weight in a distant band can pull a mark far out, and the centre too.", "Densities of states are of both spins, and are converged to about 5%, except beside narrow peaks and in dips. Those at the Fermi level are averaged over about 0.1 eV, so beside a steep edge they take in its tail.", "The rest of the states lies in shells that aren't named, such as most elements' outer s, or in no orbital, as between the atoms. Most metals' empty p shells aren't projected on, so their neighbours' counts and shares take in part of that weight.", "The remaining notes are on the crystal's structure and ground state.", "Without a U, r²SCAN can turn an insulating sulfide or selenide with moments into a metal, as r²SCAN did GaV₄S₈ in our tests, though most such metals had no gap in HSE06 either.", "r²SCAN can give a metal moments that are too large, or that the real one lacks, and can choose the wrong order."], "values": {"filled_shells": {"Cu 3d": {"electrons_per_atom": 9.6, "centre_eV": -2.61, "lower_mark_eV": -4.5, "upper_mark_eV": -1.4}, "Co 3d": {"electrons_per_atom": 7.7, "centre_eV": -1.88, "lower_mark_eV": -4.3, "upper_mark_eV": -0.7}, "Ti 3d": {"electrons_per_atom": 2.6, "centre_eV": -3.46, "lower_mark_eV": null, "upper_mark_eV": -0.8}, "S 3p": {"electrons_per_atom": 4.7, "centre_eV": -3.98, "lower_mark_eV": -5.9, "upper_mark_eV": -1.6}}, "states_at_the_fermi_level_per_eV_per_atom": 0.36, "mean_states_per_eV_per_atom_in_ranges_from_the_fermi_level": {"−1.5 to 0 eV": 0.53, "−0.3 to 0 eV": 0.24, "0 to 0.3 eV": 0.43, "0 to 1.5 eV": 0.82}, "shares_at_the_fermi_level_percent": {"Ti 3d": 53, "S 3p": 20, "Co 3d": 17, "Cu 3d": 4, "the rest": 6}, "states_at_the_fermi_level_per_eV_per_atom_of_its_element": {"Cu 3d": 0.096, "Co 3d": 0.84, "Ti 3d": 0.9, "S 3p": 0.13}}, "structure": {"cell": {"a": 6.967, "c": 17.226}, "sites": [["Cu", "6c", 0, 0, 0.3764], ["Co", "3a", 0, 0, 0], ["Ti", "9d", 0.5, 0, 0.5], ["S", "6c", 0, 0, 0.2461], ["S", "18h", 0.1557, 0.8443, 0.0823]], "relaxed_in": "r²SCAN", "starting_structure": "a calculated one from the Materials Project"}, "ground_state": {"method": "r²SCAN", "program": "our DFT code", "energy_above_hull_meV_per_atom": 25, "magnetic_order": "ferromagnetic"}, "notes_on_the_results": {"notes": ["Part of Ti 3d lies far down, among the s bands, which pull its lower mark down to −8.5 eV, so that isn't given as a value.", "Within 1.5 eV of the Fermi level the density of states, per eV and atom and averaged over about 0.1 eV, is highest (1.42) at +1.40 eV. Within 1.5 eV of the Fermi level it is lowest (0.072) at −0.30 eV."]}, "run_times": {"this_property": ["Our DFT code, r²SCAN single point with density of states (14 atoms, 6×6×6 k-mesh, 12×12×12 k-mesh for the density of states, spin-polarised): 69 s on 16 vCPUs (AMD EPYC)."]}}